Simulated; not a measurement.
{"formula": "La7Pd3", "space_group": "P6_3mc", "property": "vacancy", "of": {"defect": "Pd vacancy", "charge": 0}, "method": {"name": "r²SCAN supercell, relaxed in a fixed cell", "program": "dft", "known_error": "In 25 pure metals the vacancy's energy was 0.3 eV from the measured one on average and up to 1.1 eV off; no alloy or metallic compound was checked, and of magnetic compounds only two oxides, whose O vacancies were 0.3 and 0.9 eV too high."}, "notes": ["It is in a supercell of 60 atoms that repeats every 10.4 Å.", "In the compound the chemical potential of Pd is at most its element's, and wherever it is lower, the vacancy costs less by as much."], "caution": "Some of these results are doubtful; see the notes after them.", "structure": {"cell": {"a": 10.355, "c": 6.633}, "sites": [["La", "2b", "1/3", "2/3", 0], ["La", "6c", 0.1253, 0.8747, 0.215], ["La", "6c", 0.4634, 0.5366, 0.5159], ["Pd", "6c", 0.1883, 0.8117, 0.7599]], "relaxed_in": "r²SCAN", "starting_structure": "a calculated one from the Materials Project"}, "values": {"formation_energy_with_its_atom_put_in_its_element_eV": 2.18, "the_same_with_no_atom_moved_eV": 2.26, "element_as": "fcc Pd (space group Fm-3m, ferromagnetic in r²SCAN, unlike the real metal; the moments lower that metal by about 10 meV per Pd atom)", "change_of_net_moment_muB": null}, "ground_state": {"method": "r²SCAN", "program": "dft", "energy_above_hull_meV_per_atom": 0, "magnetic_order": "none"}, "notes_on_the_results": {"notes": ["Relaxing moves the nearest atoms: 6 La by between 0.09 Å inwards and 0.05 Å outwards.", "A learned potential (PET-OMat) gave DFT its first guess, and found no other low minimum by pushing the atoms around this vacancy.", "It came out with a moment of 1.0 μB, which isn't settled, since r²SCAN gives false moments to some non-magnetic metals."]}, "run_times": {"this_property": ["The learned potential PET-OMat, relaxations of a supercell with a vacancy (59 atoms, 1 defect position): 29 s on 16 vCPUs (AMD EPYC).", "r²SCAN relaxation in a fixed cell, 3 runs (18 k-points, 4 steps): from 2.6 min (59 atoms) to 17 min (59 atoms, spin-polarised) on 16 vCPUs (AMD EPYC), summing to 23 min.", "r²SCAN single point, 4 runs: from 46 s (20 atoms, 324 k-points) to 15 min (59 atoms, 18 k-points, spin-polarised) on 16 vCPUs (AMD EPYC), summing to 39 min.", "r²SCAN single point (20 atoms, 54 k-points): 48 s on 4 vCPUs (AMD EPYC).", "r²SCAN single point (59 atoms, 108 k-points, spin-polarised): 21 min on 32 vCPUs (AMD EPYC).", "Together these used 28 vCPU-hours.", "Its runs, timed or not, include those on the perfect crystal, but not any shared ones behind its element's energy."]}}